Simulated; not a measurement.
{"formula": "Zr2SeS3", "space_group": "C2/m", "property": "lattice thermal conductivity", "of": {"temperature_K": 300}, "method": {"name": "the phonons' Boltzmann equation with three-phonon, four-phonon and isotope scattering, and wave-like tunnelling between branches, on forces from r²SCAN+rVV10", "program": "The DFT code, phono3py 4.13 and FourPhonon 1.3, with our own scripts for the force constants", "known_error": "In our test of r²SCAN+rVV10 near 300 K on 14 crystals of layers or chains, and none of molecules, it was typically a factor of 1.4 from the measured value, and mostly too high."}, "notes": ["Se and S are ordered here on sites with like surroundings, over which a real sample may mix them at random. The conductivity is the ordered model's. Scattering by disorder is left out, so the disordered alloy's may be several times lower, above all where it mixes unlike masses.", "The conductivity is a mean over directions, for the perfect lattice as it is at 0 K, whether or not that survives to this temperature.", "The force constants were fitted to the forces in 118 randomly displaced supercells, with Born charges found by perturbation theory with r²SCAN.", "Across weak bonds the value is the least sure: in three layered crystals, other random supercells moved it by 11 to 24%, and the ratio of the best direction to the worst by up to 37%.", "The strongest bonds set the cubic forces' share, which says little of a loosely held atom.", "The carriers' medians are weighted by the heat that each mode carries, and that of the free path needn't be the product of the other two. These medians follow whichever modes still carry the heat, so more scattering can raise them.", "The carriers' speed along a direction is only its part that way, and the figures that name no direction are of the mean.", "Branches are counted from the lowest at each wavevector.", "The phonons' mesh has 850 wavevectors, and a listed mode's share of the heat is that of all its equivalent wavevectors together. The modes nearest Γ also stand for the longer waves that the mesh misses, so their shares, and those of the lowest frequencies, depend on the mesh.", "Tunnelling between branches is in the conductivity, and is left out of the shares of the heat and of the medians.", "An element's sites are numbered in the order in which the structure lists them.", "Wavevectors q are in the reciprocal axes of the conventional cell."], "caution": "The crystal's structure or ground state is in some doubt; see the notes after the results.", "structure": {"cell": {"a": 16.075, "b": 3.707, "c": 12.832, "beta": 130.54}, "sites": [["Zr", "4i", 0.2457, 0, 0.1206], ["Zr", "4i", 0.2528, 0, 0.626], ["Se", "4i", 0.1209, 0, 0.6865], ["S", "4i", 0.1314, 0, 0.1949], ["S", "4i", 0.3677, 0, 0.0549], ["S", "4i", 0.3662, 0, 0.5518]], "relaxed_in": "r²SCAN+rVV10", "starting_structure": "a calculated one from the Alexandria database"}, "values": {"conductivity_W_per_m_K": 7.5, "conductivity_by_axis_W_per_m_K": {"a": 5.0, "b": 11, "c": 9.8}, "principal_conductivities_W_per_m_K": [1.5, 9.8, 11], "isotopically_pure_conductivity_W_per_m_K": 7.6, "conductivity_in_100_nm_grains_W_per_m_K": 4.1, "conductivity_by_axis_within_one_100_nm_grain_W_per_m_K": {"a": 2.7, "b": 6.3, "c": 5.2}, "frequency_below_which_heat_is_carried_in_100_nm_grains_cm-1": {"50%": 65, "90%": 129}, "percent_of_heat_by_the_lowest_three_branches_in_100_nm_grains": 43, "lattice_thermal_diffusivity_mm2_per_s": 4.8, "isochoric_heat_capacity_MJ_per_m3_K": 1.57, "heat_carriers": {"median_free_path_nm": 69, "median_speed_km_per_s": 3.3, "median_lifetime_ps": 26, "percent_of_heat_capacity_that_carries_half_the_heat": 0.96}, "heat_carriers_along_the_best_direction": {"median_speed_km_per_s": 3.2, "median_lifetime_ps": 22, "percent_of_heat_capacity_that_carries_half_the_heat": 0.59}, "heat_carriers_along_the_worst_direction": {"median_speed_km_per_s": 1.7, "median_lifetime_ps": 47, "percent_of_heat_capacity_that_carries_half_the_heat": 0.16}, "frequency_below_which_heat_is_carried_cm-1": {"50%": 40, "90%": 115}, "percent_of_heat_by_frequency_cm-1": {"0 to 20": 12, "20 to 40": 38, "40 to 60": 17, "60 to 80": 6, "80 to 100": 12, "100 to 120": 7, "120 to 140": 5, "over 140": 3}, "percent_of_heat_by_branch": {"1": 15, "2": 22, "3": 25, "4": 3, "5": 4, "6": 5, "7 to 36": 26}, "modes_that_carry_the_most_heat": [{"branch": 3, "at": "q = (1/5, 1/17, 0)", "equivalent_wavevectors": 4, "frequency_cm-1": 31, "speed_km_per_s": 5.4, "lifetime_ps": 76, "percent_of_heat": 3.4}, {"branch": 3, "at": "q = (0, 1/17, 0)", "equivalent_wavevectors": 2, "frequency_cm-1": 30, "speed_km_per_s": 5.6, "lifetime_ps": 100, "percent_of_heat": 2.8}, {"branch": 3, "at": "q = (1/5, 0, −1/5)", "equivalent_wavevectors": 2, "frequency_cm-1": 29, "speed_km_per_s": 5.5, "lifetime_ps": 97, "percent_of_heat": 2.5}, {"branch": 2, "at": "q = (1/5, 1/17, 0)", "equivalent_wavevectors": 4, "frequency_cm-1": 19, "speed_km_per_s": 3.3, "lifetime_ps": 140, "percent_of_heat": 2.4}, {"branch": 3, "at": "q = (0, 0, 1/5)", "equivalent_wavevectors": 2, "frequency_cm-1": 30, "speed_km_per_s": 5.4, "lifetime_ps": 90, "percent_of_heat": 2.3}, {"branch": 2, "at": "q = (0, 1/17, 0)", "equivalent_wavevectors": 2, "frequency_cm-1": 18, "speed_km_per_s": 3.4, "lifetime_ps": 180, "percent_of_heat": 1.9}, {"branch": 3, "at": "q = (2/5, 0, −1/5)", "equivalent_wavevectors": 2, "frequency_cm-1": 30, "speed_km_per_s": 5.3, "lifetime_ps": 86, "percent_of_heat": 1.7}, {"branch": 2, "at": "q = (1/5, 0, −1/5)", "equivalent_wavevectors": 2, "frequency_cm-1": 18, "speed_km_per_s": 3.4, "lifetime_ps": 160, "percent_of_heat": 1.6}], "heat_capacity_weighted_anharmonic_linewidth_percent_of_frequency": 3.8, "cubic_forces_at_classical_thermal_displacements_percent_of_harmonic": 18, "four_phonon_percent_of_heat_carrying_phonons_scattering": 9, "tunnelling_percent_of_conductivity": 3}, "ground_state": {"method": "r²SCAN+rVV10", "program": "dft", "energy_above_hull_meV_per_atom": 10, "magnetic_order": "none"}, "notes_on_the_results": {"notes": ["The direction of the lowest principal value lies along the normal to b and c.", "The conductivity would be 11% higher without four-phonon scattering, and 3% lower in the relaxation-time approximation.", "Our own correction for the longest sound waves, which phono3py's mesh samples poorly, gives 11% of the conductivity.", "The grains' walls are taken to scatter every phonon. The conductivity in grains includes 0.24 W/(m K) of tunnelling, which was calculated again with the walls' scattering added to the modes' widths. The values by axis within one grain include tunnelling.", "Tunnelling isn't calculated again for the mean values without four-phonon scattering and with one isotope of each element, but is held at 0.24 W/(m K).", "By the fitted force constants, the lowest optical mode at Γ is 49 cm⁻¹, with 56% of its kinetic energy on Zr (30% on Zr2 and 26% on Zr1), 28% on S (10% on S3) and 16% on Se; and the lowest mode of the waves that double the cell, at the zone-boundary point q = (1, 0, 0), is 15 cm⁻¹, moving the atoms mostly along c, with 55% of its kinetic energy on Zr (28% on Zr2 and 27% on Zr1), 28% on S (10% on S1) and 17% on Se. Under 40 cm⁻¹ the fit can be off by tens of cm⁻¹, and can hide a weak instability. A mode can be low because its atoms are heavy, so these shares needn't show which atom is held most loosely.", "A separate calculation of its harmonic spectrum, by frozen waves, found no imaginary mode at its own wavevectors.", "The remaining notes are on the crystal's structure and ground state.", "At its size, the gap in r²SCAN+rVV10 is typically 20 to 40% too narrow, by our tests, and can be under half the real one."]}, "run_times": {"this_property": ["Drawing of randomly displaced supercells: 2 s on 4 vCPUs (Intel Xeon).", "r²SCAN+rVV10 single point, 122 runs: from 8 s (48 atoms, 5 k-points) to 38 s (60 atoms, 18 k-points) on 16 vCPUs (AMD EPYC), summing to 31 min.", "r²SCAN DFPT permittivity and Born charges with their ground state (12 atoms, 80 k-points, 320-point k-mesh for the density and further k-points of its own for the field's response): 96 s on 16 vCPUs (AMD EPYC).", "phono3py and FourPhonon, phonon Boltzmann transport with three-phonon scattering and randomly sampled four-phonon processes, after a fit of force constants to given forces (12 atoms, 850 three-phonon q-points): 6.3 min on 16 vCPUs (Intel Xeon).", "Together these used 10 vCPU-hours."]}}